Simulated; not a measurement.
{"formula": "LaCo2P2", "space_group": "I4/mmm", "property": "surface energy and work function", "of": {"face": "(0 0 1)", "termination": "half a plane of La, with P at 1.65 Å beneath it as cut"}, "method": {"name": "r²SCAN on a slab", "program": "dft", "known_error": "In our r²SCAN tests on four faces of Fe and Ni, work functions were 0.25 to 1.0 eV too low, and Fe's mean surface energy matched measurement; other magnets' are untested."}, "notes": ["Those differ slightly, which adds to the error of any difference between the runs, and can by itself fail a check.", "The slab was started in the crystal's magnetic order, and no other was tried at the face.", "The surface stress is rough: in our test on one face of a metal, it went from 0.8 to 1.9 N/m with the mesh and the thickness.", "The moments are sizes, for each element's outermost atoms, however deep those lie. Each is within a sphere whose radius is about 0.4 of its atom's shortest bond, so a change in that bond at the face changes the value by that alone.", "The cut leaves half of one plane on each side, and a face that ends in a whole plane can have very different values.", "The cut breaks 27.6 La–Co (3.35 Å), 27.6 La–P (3.16 Å) and 6.9 La–La (3.81 Å) bonds per nm², for the two new faces together.", "The slab is bare and stoichiometric. A learned potential (PET-OMat) chose its cut and starting positions, from which r²SCAN relaxed it. A reconstruction may have been missed, and no other thickness was tried.", "The remaining notes are on the crystal's structure and ground state.", "r²SCAN can give a metal moments that are too large, or that the real one lacks, and can choose the wrong order."], "caution": "The crystal's structure or ground state is in some doubt; see the notes after the results.", "values": {"surface_energy_J_per_m2": 1.23, "work_function_eV": 1.8, "tensile_surface_stress_averaged_over_directions_N_per_m": 1.2, "outer_atoms_move_out_from_slab_middle_A": {"La": -0.41}, "moment_within_spheres_of_topmost_atoms_μB": {"Co": 0.62}, "their_moment_within_spheres_in_the_crystal_μB": {"Co": 0.7}}, "structure": {"cell": {"a": 3.806, "c": 11.009}, "sites": [["La", "2a", 0, 0, 0], ["Co", "4d", 0, 0.5, 0.25], ["P", "4e", 0, 0, 0.3503]], "relaxed_in": "r²SCAN", "starting_structure": "a calculated one from the Materials Project", "slab": {"atoms": 20, "thickness_A": 11.0, "surface_cell": {"a": 3.81, "b": 7.61, "gamma": 90.0}}}, "ground_state": {"method": "r²SCAN", "program": "dft", "energy_above_hull_meV_per_atom": 0, "magnetic_order": "antiferromagnetic", "kind_of_order_is_decided_in_this_method": false}, "notes_on_the_results": {"notes": ["Another cut of this face gives 1.28 J/m², as the mean of its two sides.", "The remaining notes are on the crystal's structure and ground state.", "Learned potentials relaxed some other structures of this formula and put them higher, and DFT didn't calculate them, so one may still be lower.", "The magnetic order is undecided, since the lowest states are too close to rank with confidence."]}, "run_times": {"this_property": ["The learned potential PET-OMat, first guess at the structure, which DFT may not use (10 atoms): 8 s on 4 vCPUs (Intel Xeon).", "The learned potential PET-OMat, screening and relaxations of candidate slabs, 3 runs (at most 96 atoms): from 44 s (1 face) to 2.9 min (12 faces) on 16 vCPUs, summing to 4.4 min.", "r²SCAN relaxation in a fixed cell, 2 runs (spin-polarised, cell with vacuum): 12 min (30 atoms, 40 k-points, 9 steps) and 18 min (40 atoms, 30 k-points, 8 steps) on 16 vCPUs (AMD EPYC).", "r²SCAN single point, 8 runs (spin-polarised): from 17 s (10 atoms, 1,350 k-points) to 67 s (40 atoms, 60 k-points, cell with vacuum) on 16 vCPUs (AMD EPYC), summing to 6.0 min.", "r²SCAN relaxation in a fixed cell, 2 runs (spin-polarised, cell with vacuum): 32 s (10 atoms, 100 k-points, 4 steps) and 62 s (20 atoms, 50 k-points, 5 steps) on 16 vCPUs (AMD EPYC).", "Together these used 11 vCPU-hours.", "These runs were for 4 cuts of its faces together."]}}